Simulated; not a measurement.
{"formula": "BaPdWO6", "space_group": "P312", "property": "spin–orbit splittings at the band edges", "method": {"name": "r²SCAN with spin–orbit coupling", "program": "dft", "known_error": "In our tests on 11 semiconductors with no atom heavier than tellurium, r²SCAN's split-off energies were typically 5% under the measured ones (in Carrier and Wei, arXiv:cond-mat/0403409), while its gaps are usually too narrow, and its spin splittings have had only one test against measurement (Sakano et al., arXiv:1205.3005)."}, "notes": ["The bands, and so the gap, were made self-consistent with spin–orbit coupling, with no atom moved.", "Coordinates of k are in the reciprocal axes of the conventional cell.", "The remaining notes are on the crystal's structure and ground state.", "In our tests on compounds of Rh, Ir, Pd, Pt or Au with oxygen or a halogen, the gap in r²SCAN was typically 30 to 50% narrower than HSE06's, which may itself be too wide."], "structure": {"cell": {"a": 5.256, "c": 5.719}, "sites": [["Ba", "1a", 0, 0, 0], ["Pd", "1d", "1/3", "2/3", 0.5], ["W", "1f", "2/3", "1/3", 0.5], ["O", "6l", 0.3895, 0.0112, 0.6897]], "relaxed_in": "r²SCAN", "starting_structure": "a calculated one from the Alexandria database"}, "values": {"r²SCAN_gap_without_the_coupling_eV": 1.84, "r²SCAN_gap_with_the_coupling_eV": 1.77, "valence_top_at": "K", "conduction_bottom_at": "near k = (0.67, −0.33, 0.42)", "valence_spin_splitting_meV": 130, "conduction_spin_splitting_meV": 11}, "ground_state": {"method": "r²SCAN", "program": "dft", "energy_above_hull_meV_per_atom": 79, "magnetic_order": "none"}, "notes_on_the_results": {"notes": ["Without the coupling, neither edge is a threefold level that lies clear of the other bands, so no split-off energy is given.", "Spins at the valence edge: the band's two branches lie 128 meV apart, with their spins along [0 0 1]. The edge is a valley away from the k-points at which time reversal makes them meet, so it has no linear coefficient. Of such points the band comes nearest to the edge at M, 359 meV lower, near which its branches part by 2αk, with α of 0.54 eV Å roughly along [0 1 0] and next to nothing across it.", "Spins at the conduction edge: the band's two branches lie 11 meV apart, with their spins along [0 0 1]. The edge is a valley away from the k-points at which time reversal makes them meet, so it has no linear coefficient. Of such points the band comes nearest to the edge at M, 208 meV higher, near which its branches part by 2αk, with α of 0.18 eV Å roughly along [0 1 0] and next to nothing across it."]}, "run_times": {"this_property": ["r²SCAN+SOC single point with band energies (9 atoms, 81 k-points, with a search for the band edges over many further k-points): 19 s on 16 vCPUs (AMD EPYC)."]}}